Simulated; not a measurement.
{"formula": "TiAu4Zn5", "space_group": "P4/mmm", "property": "magnetic moments under pressure", "method": {"name": "r²SCAN, from cells of slightly less and more volume with the shape and atoms relaxed, at 0 K", "program": "dft", "known_error": "In our tests of r²SCAN on three strongly magnetic metals, the net moment's fall with pressure was within 12% of the measured one in two of them, but three times too small in YFe₂, and in 29 crystals whose d ln m/d ln V was 1 or more, another meta-GGA found no magnetic order in half, and typically differed by a factor of two in the rest."}, "notes": ["The values leave out spin–orbit coupling.", "The remaining notes are on the crystal's structure and ground state.", "r²SCAN can give a metal moments that are too large, or that the real one lacks, and can choose the wrong order."], "values": {"log_moment_slope_with_log_volume": 1.12, "hydrostatic_bulk_modulus_GPa": 130}, "structure": {"cell": {"a": 3.017, "c": 17.161}, "sites": [["Ti", "1a", 0, 0, 0], ["Au", "2g", 0, 0, 0.2009], ["Au", "2g", 0, 0, 0.4005], ["Zn", "1d", 0.5, 0.5, 0.5], ["Zn", "2h", 0.5, 0.5, 0.1037], ["Zn", "2h", 0.5, 0.5, 0.3002]], "relaxed_in": "r²SCAN", "starting_structure": "a calculated one from the Alexandria database"}, "ground_state": {"method": "r²SCAN", "program": "dft", "energy_above_hull_meV_per_atom": 52, "magnetic_order": "ferromagnetic"}, "notes_on_the_results": {"notes": ["With 2% less and more volume (steps of 0.02 in ln V), and the shape and atoms relaxed, in the same magnetic order, the pressure changes by +2.74 and −2.46 GPa, which is a bulk modulus of 130 GPa. Each 1% of volume changes a by 0.31% and c by 0.38%.", "The integral of the spin density's size, which is 0.11 μB per atom, changes by −2.16% when squeezed and by +2.33% when stretched, so d ln m/d ln V is 1.12. The net moment changes by −0.017 and +0.018 μB per formula unit."]}, "run_times": {"this_property": ["r²SCAN relaxation in a fixed cell, 7 runs (10 atoms, 512 k-points, spin-polarised): from 10 s to 42 s (both of those: 3 steps) on 16 vCPUs, summing to 2.5 min."]}}